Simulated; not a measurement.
{"molecule": "Me2S2", "what": "The cross section and rate for the ionisation of dimethyl disulfide by electrons, with its polarisability, in the gas", "formula": "C2H6S2", "smiles": "CSSC", "about": "Each species is calculated as one molecule in vacuum, in its lowest form found. Molecules are chosen to fill series, and some have never been made.", "series": ["The ions of sulfides and their oxides, in the gas"], "method": {"structure": "The lowest form found of the neutral, a singlet, from starts that the learned potential OrbMol-v2 proposed. It was relaxed in ωB97X-D3(BJ), in PySCF.", "cross_section": "The binary-encounter-Bethe (BEB) model of Kim and Rudd (Phys. Rev. A 50, 3954), a formula with no fitted constant, on the binding and kinetic energies of Hartree–Fock orbitals from PySCF 2.15.1. Those are in def2-TZVP. The level with the largest share (95%) of the orbital that ωB97X-D3(BJ)'s ion lacks is moved to ωB97M-V's vertical ionisation energy, as is any that lies above that, and the others keep Hartree–Fock's energies, which are often too deep. The rates depend strongly on those levels, so they're rougher than the peak. It's the total over all the ions that a collision gives, but leaves out excitation followed by autoionisation. Orbitals of like energies are listed together. Atoms beyond Ne have that basis uncontracted, and SBKJC core potentials, after Huo and Kim (Chem. Phys. Lett. 319, 576). Ionisation from those cores is left out.", "on_G₀W₀'s_levels": "The same sum, on ωB97X-D3(BJ)'s orbitals in that basis, with their binding energies from PySCF's G₀W₀ (density-fitted, by analytic continuation), and with no level moved. Each estimates a band of the photoelectron spectrum, without spin–orbit coupling, though beyond about 20 eV a real band often breaks up into satellites. Levels that DFT puts deeper than 40 eV only keep DFT's energies, and are marked so. A level's make-up is Löwdin's, in the free atoms' orbitals.", "dipole_and_polarisability": "ωB97M-V without its VV10 term, in PySCF, with all electrons in x2c-TZVPPall and diffuse functions. The polarisability is the electronic part alone, from the dipole in small static fields."}, "checks_against_measurements": ["On 13 measured peak cross sections of main-group molecules (etchants, CO2 and halides of Si, Ga, Ge and Sn), BEB on Hartree–Fock's levels is off by a mean of 1.54 Å² (20.6%), and it misses the limits that were set beforehand (20% in values, 50% in their differences, and 85% of those with the right sign). Its mean signed error is -9.8%, and its largest is 3.71 Å². Its differences between related molecules are 38% off, and 10 of the 11 that are clearly not zero have the right sign. On those 13, BEB on G₀W₀'s levels is off by 22.7%, and misses the limits too. On 7 more (alcohols, oxides of nitrogen and C2H2), which are too few to judge, the two are off by 12.5% and 20.6%, or 16.1% and 19.5% with a rough value for SiMe4.", "The rates, and the cross sections away from the peak, aren't checked.", "On 240 measured photoelectron bands up to 20 eV, of 50 small closed-shell molecules with no metal (matched in order), G₀W₀ is off by a mean of 0.24 eV (1.6%) and at most 1.0 eV, which passes the limit of 3% that was set beforehand. On 58 measured first bands of closed shells, many with heavy atoms, G₀W₀ is off by a mean of 0.15 eV (1.3%) and at most 0.5 eV, which passes the limit of 3% that was set beforehand. Radicals' aren't checked.", "On 16 measured polarisabilities (of hydrides, halides, three metallocenes and OsO4), ωB97M-V is off by a mean of 0.31 Å³ (3.6%), which passes the limit of 6% that was set beforehand, as do its trends. It had no case like this one, so this counts as unchecked."], "vertical_ionisation_energy_eV": {"ωB97M-V": 8.88, "PBE0-D3(BJ)": 8.75, "r²SCAN-D4": 8.66, "B2GP-PLYP-D3(BJ)": 8.84, "CCSD(T)": 8.97}, "Hartree–Fock_orbitals_[binding_eV,kinetic_eV,electrons]": [[9.4, 22.1, 2, "moved to the ionisation energy"], [9.7, 22.7, 2], [12.0, 21.8, 2], [13.3, 23.7, 2], [14.5, 25.7, 2], [15.7, 26.9, 2], [16.3, 24.7, 4], [16.6, 23.4, 2], [21.3, 20.9, 2], [24.6, 28.0, 2], [27.4, 28.7, 2], [29.6, 16.8, 2], [306.3, 435.9, 4]], "BEB_cross_section_Å²": {"10 eV": 0.303, "12 eV": 1.1, "15 eV": 2.59, "20 eV": 5.52, "30 eV": 9.6, "50 eV": 12.7, "70 eV": 13.1, "100 eV": 12.5, "200 eV": 9.53, "500 eV": 5.42, "1000 eV": 3.24}, "its_peak": {"eV": 66, "Å²": 13.1}, "BEB_rate_coefficient_for_Maxwellian_electrons_m³_per_s": {"kT = 2 eV": {"value": 5.4e-16, "with_the_methods'_highest_and_lowest_ionisation_energies": [5.2e-16, 5.9e-16]}, "kT = 3 eV": {"value": 3.7e-15, "with_the_methods'_highest_and_lowest_ionisation_energies": [3.6e-15, 3.9e-15]}, "kT = 5 eV": {"value": 2.1e-14, "with_the_methods'_highest_and_lowest_ionisation_energies": [2.1e-14, 2.2e-14]}, "kT = 10 eV": {"value": 1e-13, "with_the_methods'_highest_and_lowest_ionisation_energies": [9.9e-14, 1e-13]}}, "on_G₀W₀'s_levels": {"G₀W₀_levels_[binding_eV,kinetic_eV,electrons,make-up]": [[9.0, 22.6, 2, "86% S 3p"], [9.2, 23.3, 2, "84% S 3p"], [11.5, 22.4, 2, "73% S 3p"], [12.6, 24.4, 2, "54% S 3p, 26% C 2p"], [13.7, 26.3, 2, "42% S 3p, 40% C 2p"], [14.8, 27.4, 2, "59% C 2p, 36% H 1s"], [15.2, 24.7, 4, "55% C 2p, 29% H 1s"], [15.6, 23.3, 2, "51% C 2p, 26% H 1s"], [19.0, 22.0, 2, "48% S 3s, 21% C 2p"], [21.9, 29.5, 2, "34% C 2s, 27% H 1s"], [24.0, 28.7, 2, "43% C 2s, 25% H 1s"], [25.4, 16.2, 2, "57% S 3s"], [280.2, 435.5, 4, "99% C 1s", "DFT's"]], "BEB_cross_section_Å²": {"10 eV": 0.345, "12 eV": 1.21, "15 eV": 2.89, "20 eV": 6.26, "30 eV": 10.8, "50 eV": 14.0, "70 eV": 14.4, "100 eV": 13.6, "200 eV": 10.3, "500 eV": 5.83, "1000 eV": 3.48}, "its_peak": {"eV": 65, "Å²": 14.4}, "BEB_rate_coefficient_for_Maxwellian_electrons_m³_per_s": {"kT = 2 eV": 6e-16, "kT = 3 eV": 4.1e-15, "kT = 5 eV": 2.4e-14, "kT = 10 eV": 1.1e-13}, "agreement": "Its first level, at 9.04 eV, is 2% above ωB97M-V's vertical ionisation energy. Its peak is 10% above that on Hartree–Fock's levels, and its rate at kT = 3 eV is 12% above theirs."}, "in_ωB97M-V": {"dipole_moment_D": 1.98, "mean_polarisability_Å³": 10.5}, "atoms_in_ωB97X-D3(BJ)_Å": "C 0.000 0.000 0.000; S 0.674 -1.580 -0.558; S 2.454 -1.659 0.407; C 1.995 -2.358 2.007; H 0.665 0.817 -0.277; H -0.162 -0.003 1.078; H -0.961 0.126 -0.504; H 1.526 -3.332 1.876; H 2.921 -2.473 2.575; H 1.327 -1.689 2.549", "run_times": ["ωB97X-D3(BJ) relaxations of a neutral species, with its vibrations, and its single points in four functionals and with spin–orbit coupling, and its ions at that structure, its Hartree–Fock orbitals and its dipole in small fields, in PySCF (10 atoms): 341 s on 4 vCPUs (AMD EPYC).", "ωB97X-D3(BJ) single points of a neutral and its cation, with the neutral's Hartree–Fock orbitals and G0W0 levels, in PySCF (10 atoms): 37 s on 4 vCPUs (AMD EPYC)."]}